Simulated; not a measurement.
{"material": "amorphous Sc₀.₇Zr₀.₃O₁.₆₅ on Si", "family": "amorphous insulators on silicon, germanium and other cubic channels", "design": {"channel": "Si", "host": "Sc", "guest": "Zr", "share": 0.3, "nitrogen": 0}, "what": "one cell of amorphous Sc₀.₇Zr₀.₃O₁.₆₅", "formula": "Sc28Zr12O66", "method": "Quenched from the melt with the learned potential PET-MAD, which also gave the vibrations, and relaxed with its cell in r²SCAN (our DFT code). The gap with vibrations is from one snapshot, so its difference from the gap at rest is noisy. A gap is at Γ. It passes over one filled level for every 20 anions, and up to as many empty ones that are spread over fewer than ten atoms. The optical permittivity is from r²SCAN in VASP.", "check_against_measurements": {"summary": "This method failed its check, against internal photoemission from one group on 12 channels and photoemission from seven groups on silicon. Between channels, a change in the insulator's conduction edge over the channel's valence edge was 0.68 eV off (root mean square), where 0.5 was allowed and predicting no change gives 0.70. A change of insulator was 0.69 eV off for electrons, against 0.64, and 0.87 for holes, against 0.92. Without silica, both were about twice as far off as predicting no change. Against internal photoemission, the conduction edges of insulators other than silica lay 0.5 eV too low on silicon, on average, and 0.5 eV too high on germanium. Barriers for holes were 0.7 eV too high on average, and Al₂O₃'s and HfO₂'s on silicon 0.9 to 2.3 eV too high. Nine of the alloy channels weren't compared, SiGe among them. The channel's gap, which the barrier for electrons subtracts, is unchecked, as are the density, the permittivity and the bonds.", "properties": {}}, "caveats": ["By our own rule, a cell is partly crystallised if its cations' strongest Bragg peak is over half a perfect crystal's. Glassy ones have 0.15 to 0.4 of it, and some lie between.", "The hybrid's gaps of these glasses can miss those of real films by about 2 eV either way. Silica's is 9.9 eV against a measured 8.9 (Afanas'ev and Stesmans, 2000)."], "quench_ps": 13.8, "partly_crystallised": false, "density_g_cm3": 4.084, "optical_permittivity_zz": 4.188, "gap_ev": {"r2scan": 4.344, "hse06": 5.478, "dielectric_dependent_pbe0": 6.133, "dielectric_dependent_pbe0_with_vibrations": 6.037}, "cations": {"Sc": {"anions_around": 6.0, "median_bond_angstrom": 2.126}, "Zr": {"anions_around": 6.167, "median_bond_angstrom": 2.112}}, "largest_force_left_ev_angstrom": 0.023, "structure_from_learned_potential": {"lattice_angstrom": [[11.244, 0.0, 0.0], [0.0, 11.244, 0.0], [0.0, 0.0, 11.244]], "sites_fractional": [["Zr", 0.7579, 0.1553, 0.5771], ["Sc", 0.411, 0.7119, 0.1046], ["Sc", 0.9583, 0.561, 0.2969], ["Zr", 0.8686, 0.8591, 0.7312], ["O", 0.7352, 0.2769, 0.9527], ["Zr", 0.2272, 0.2855, 0.6715], ["Zr", 0.7104, 0.3719, 0.7872], ["Sc", 0.3891, 0.4459, 0.9188], ["O", 0.5748, 0.1786, 0.1794], ["O", 0.3895, 0.194, 0.6057], ["O", 0.5305, 0.6742, 0.2393], ["Zr", 0.3912, 0.0089, 0.5045], ["O", 0.6349, 0.735, 0.5059], ["Zr", 0.6008, 0.1006, 0.3332], ["O", 0.3077, 0.5867, 0.0245], ["O", 0.1485, 0.622, 0.7009], ["O", 0.3312, 0.0454, 0.8707], ["O", 0.4085, 0.3419, 0.0601], ["O", 0.8864, 0.76, 0.5656], ["Sc", 0.5652, 0.8161, 0.3606], ["O", 0.2237, 0.0337, 0.4236], ["Sc", 0.4605, 0.1307, 0.7648], ["O", 0.9153, 0.5814, 0.1226], ["O", 0.7712, 0.0539, 0.3369], ["O", 0.97, 0.9388, 0.2618], ["Zr", 0.6356, 0.5349, 0.2932], ["Sc", 0.4255, 0.8675, 0.8368], ["Sc", 0.2688, 0.1641, 0.2978], ["O", 0.1252, 0.8138, 0.9868], ["Sc", 0.2248, 0.9169, 0.0997], ["Sc", 0.4976, 0.0246, 0.0887], ["O", 0.6562, 0.5106, 0.6782], ["O", 0.1357, 0.2935, 0.5088], ["O", 0.7517, 0.8236, 0.3005], ["O", 0.5793, 0.9603, 0.8341], ["O", 0.8866, 0.1184, 0.144], ["Sc", 0.9702, 0.3616, 0.5707], ["O", 0.9112, 0.5359, 0.63], ["O", 0.0776, 0.3736, 0.7259], ["Sc", 0.826, 0.4413, 0.0424], ["Sc", 0.5623, 0.6245, 0.7927], ["O", 0.8236, 0.8066, 0.0506], ["O", 0.0101, 0.7137, 0.3605], ["O", 0.3235, 0.4307, 0.5716], ["Sc", 0.3211, 0.6163, 0.6308], ["Sc", 0.1289, 0.4625, 0.0793], ["O", 0.1274, 0.8284, 0.5245], ["Sc", 0.4505, 0.3112, 0.4714], ["O", 0.1192, 0.057, 0.9888], ["O", 0.3159, 0.3309, 0.3402], ["Sc", 0.7563, 0.6164, 0.5671], ["O", 0.1306, 0.497, 0.2497], ["O", 0.9699, 0.3567, 0.0832], ["O", 0.3857, 0.8761, 0.0274], ["O", 0.5153, 0.159, 0.9525], ["Zr", 0.8938, 0.8483, 0.3994], ["Sc", 0.2284, 0.7828, 0.3833], ["O", 0.836, 0.4759, 0.8696], ["O", 0.3375, 0.2924, 0.824], ["O", 0.8338, 0.2872, 0.6768], ["O", 0.569, 0.9702, 0.4735], ["O", 0.4362, 0.9708, 0.6705], ["O", 0.638, 0.1933, 0.7373], ["Sc", 0.8046, 0.9428, 0.1636], ["O", 0.4278, 0.1429, 0.3833], ["Sc", 0.968, 0.7178, 0.0036], ["Sc", 0.5794, 0.305, 0.0562], ["O", 0.5651, 0.4472, 0.8904], ["O", 0.0274, 0.4905, 0.4528], ["O", 0.179, 0.3006, 0.026], ["O", 0.6256, 0.2182, 0.4804], ["O", 0.7033, 0.7577, 0.7538], ["Sc", 0.2138, 0.672, 0.8779], ["O", 0.5343, 0.9517, 0.2448], ["Sc", 0.3201, 0.1987, 0.988], ["Sc", 0.5989, 0.8656, 0.6322], ["O", 0.8151, 0.9669, 0.863], ["Sc", 0.6931, 0.0976, 0.8971], ["O", 0.1771, 0.107, 0.6933], ["Sc", 0.9915, 0.5317, 0.7871], ["O", 0.3167, 0.0842, 0.1406], ["O", 0.9501, 0.0122, 0.4818], ["O", 0.3858, 0.8358, 0.44], ["Sc", 0.6889, 0.8391, 0.9337], ["O", 0.028, 0.9388, 0.7205], ["O", 0.2688, 0.7874, 0.2084], ["Zr", 0.035, 0.191, 0.0781], ["O", 0.5403, 0.4465, 0.3987], ["O", 0.0812, 0.5677, 0.9432], ["O", 0.7874, 0.56, 0.3857], ["O", 0.9364, 0.7169, 0.8288], ["Zr", 0.1643, 0.9777, 0.8315], ["O", 0.2554, 0.8283, 0.7947], ["O", 0.3622, 0.5737, 0.7974], ["Sc", 0.0479, 0.6586, 0.5488], ["O", 0.6774, 0.4373, 0.1495], ["O", 0.5388, 0.7282, 0.943], ["Sc", 0.1034, 0.9969, 0.561], ["O", 0.2313, 0.6214, 0.4653], ["O", 0.4682, 0.7388, 0.6929], ["O", 0.0917, 0.1845, 0.2468], ["Zr", 0.9395, 0.1187, 0.3311], ["O", 0.7546, 0.9789, 0.627], ["O", 0.6691, 0.985, 0.0473], ["Zr", 0.201, 0.444, 0.4144], ["O", 0.8851, 0.2384, 0.4574]]}, "structure_after_r2scan": {"lattice_angstrom": [[11.422, -0.315, 0.074], [-0.315, 10.645, -0.293], [0.074, -0.293, 11.417]], "sites_fractional": [["Zr", 0.7443, 0.1589, 0.579], ["Sc", 0.3872, 0.7114, 0.1275], ["Sc", 0.9786, 0.5576, 0.299], ["Zr", 0.8744, 0.8692, 0.7299], ["O", 0.7327, 0.2843, 0.9579], ["Zr", 0.2396, 0.2979, 0.6653], ["Zr", 0.7103, 0.376, 0.793], ["Sc", 0.3879, 0.453, 0.9234], ["O", 0.5806, 0.1916, 0.1841], ["O", 0.4112, 0.2217, 0.6107], ["O", 0.5012, 0.6715, 0.249], ["Zr", 0.3872, 0.0259, 0.5221], ["O", 0.6598, 0.7526, 0.494], ["Zr", 0.6008, 0.1161, 0.337], ["O", 0.2889, 0.5843, 0.0247], ["O", 0.1381, 0.616, 0.701], ["O", 0.3325, 0.038, 0.8773], ["O", 0.4109, 0.3521, 0.0611], ["O", 0.891, 0.7593, 0.5695], ["Sc", 0.5474, 0.8242, 0.37], ["O", 0.2268, 0.0148, 0.4203], ["Sc", 0.454, 0.1507, 0.7724], ["O", 0.9481, 0.5874, 0.1269], ["O", 0.7556, 0.0333, 0.3358], ["O", 0.9287, 0.8955, 0.2513], ["Zr", 0.6514, 0.5772, 0.2897], ["Sc", 0.4312, 0.8647, 0.8395], ["Sc", 0.2699, 0.1618, 0.3076], ["O", 0.1314, 0.8168, 0.9691], ["Sc", 0.2285, 0.9217, 0.0907], ["Sc", 0.4983, 0.0282, 0.097], ["O", 0.6517, 0.4937, 0.6718], ["O", 0.1476, 0.2753, 0.5053], ["O", 0.7155, 0.7787, 0.2762], ["O", 0.5915, 0.944, 0.8209], ["O", 0.886, 0.0932, 0.1449], ["Sc", 0.9768, 0.3463, 0.568], ["O", 0.9075, 0.5284, 0.6249], ["O", 0.0808, 0.3633, 0.7178], ["Sc", 0.8328, 0.4428, 0.0454], ["Sc", 0.5461, 0.6098, 0.7715], ["O", 0.8091, 0.7803, 0.0356], ["O", 0.0253, 0.721, 0.3761], ["O", 0.3251, 0.4453, 0.568], ["Sc", 0.3076, 0.653, 0.6339], ["Sc", 0.1221, 0.4757, 0.0814], ["O", 0.1477, 0.8336, 0.56], ["Sc", 0.4642, 0.3409, 0.4714], ["O", 0.1304, 0.0607, 0.9813], ["O", 0.3287, 0.341, 0.3408], ["Sc", 0.7545, 0.6154, 0.577], ["O", 0.1436, 0.4987, 0.2536], ["O", 0.9647, 0.3482, 0.0918], ["O", 0.3862, 0.8683, 0.0299], ["O", 0.516, 0.1555, 0.9578], ["Zr", 0.8585, 0.8056, 0.3941], ["Sc", 0.2186, 0.8038, 0.3923], ["O", 0.8355, 0.4919, 0.8787], ["O", 0.3289, 0.2901, 0.8319], ["O", 0.8335, 0.2914, 0.6796], ["O", 0.5683, 0.9917, 0.4878], ["O", 0.4418, 0.9816, 0.6794], ["O", 0.6346, 0.1924, 0.7429], ["Sc", 0.7771, 0.9153, 0.1608], ["O", 0.4281, 0.1496, 0.3903], ["Sc", 0.9667, 0.7199, 0.994], ["Sc", 0.5777, 0.3176, 0.0589], ["O", 0.5598, 0.444, 0.8825], ["O", 0.0305, 0.4758, 0.45], ["O", 0.177, 0.3058, 0.0412], ["O", 0.6333, 0.244, 0.4761], ["O", 0.7076, 0.7433, 0.7359], ["Sc", 0.2118, 0.6612, 0.8753], ["O", 0.5279, 0.9529, 0.2502], ["Sc", 0.3099, 0.1992, 0.9967], ["Sc", 0.6027, 0.8772, 0.6351], ["O", 0.8151, 0.9685, 0.8689], ["Sc", 0.6893, 0.093, 0.9002], ["O", 0.2201, 0.0961, 0.675], ["Sc", 0.9875, 0.5265, 0.7796], ["O", 0.32, 0.0892, 0.1451], ["O", 0.9583, 0.9721, 0.4605], ["O", 0.3846, 0.8398, 0.4506], ["Sc", 0.6874, 0.8192, 0.9181], ["O", 0.0247, 0.9783, 0.7248], ["O", 0.2543, 0.799, 0.2123], ["Zr", 0.0339, 0.1806, 0.086], ["O", 0.5695, 0.4794, 0.4058], ["O", 0.0715, 0.5624, 0.9344], ["O", 0.8132, 0.5955, 0.381], ["O", 0.9444, 0.7291, 0.8191], ["Zr", 0.1722, 0.966, 0.821], ["O", 0.2662, 0.812, 0.7793], ["O", 0.3525, 0.5675, 0.7908], ["Sc", 0.0451, 0.6603, 0.5533], ["O", 0.6857, 0.4637, 0.1479], ["O", 0.5315, 0.7182, 0.9199], ["Sc", 0.1003, 0.0054, 0.5588], ["O", 0.2291, 0.6311, 0.4693], ["O", 0.4714, 0.7373, 0.6781], ["O", 0.0917, 0.1576, 0.2499], ["Zr", 0.9325, 0.0842, 0.3268], ["O", 0.7635, 0.9835, 0.6297], ["O", 0.6557, 0.9698, 0.0407], ["Zr", 0.2063, 0.4462, 0.4147], ["O", 0.8887, 0.2093, 0.4665]]}, "run_times": ["r²SCAN and HSE06 on the channel's crystal in our DFT code (8 atoms): 26 s on 16 vCPUs (Intel Xeon).", "melt, quench and vibrations of the glass with PET-MAD, 6 runs (106 atoms): 1,448 to 1,593 s each on 4 vCPUs (AMD EPYC, Intel Xeon).", "r²SCAN relaxation of the glass in our DFT code, 6 runs (106 atoms): 140 to 406 s each on 16 vCPUs (AMD EPYC, Intel Xeon).", "levels of the glass in our DFT code, once with HSE06 and twice with dielectric-dependent PBE0, 6 runs (106 atoms): 230 to 471 s each on 16 vCPUs (AMD EPYC, Intel Xeon).", "melt and quench of the insulator on the channel with PET-MAD, 10 runs (218 atoms): 555 to 1,508 s each on 16 vCPUs (AMD EPYC, Intel Xeon).", "r²SCAN relaxation of the stack in our DFT code, 10 runs (218 atoms): 106 to 323 s each on 16 vCPUs (AMD EPYC, Intel Xeon)."]}